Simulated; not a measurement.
{"formula": "CrCm2SbO7", "space_group": "Imma", "property": "relaxed structure and formation energy", "method": {"name": "r²SCAN+U (U = 1 eV on Cr)", "program": "dft", "known_error": "On oxides and halides with a U in our tests, it missed measured formation enthalpies by 0.03 eV per atom and volumes by 1% on average."}, "notes": ["DFT took every step of the relaxation. No distortion of lower symmetry was looked for, except any that an order of spins or orbitals brings, so the crystal may be unstable against one.", "The values with spin–orbit coupling rest on a further run, with no atom moved and the spins started along c. All the others leave it out. With Pa to Cm we haven't tested the coupling's effect on the formation energy against measurement, and it can differ much between functionals and between programs.", "The hull is built from a list of measured and predicted phases of these elements, in the same method. Most of those were relaxed by a learned potential and then loosely by DFT, which in a few left the potential's cell as it was.", "The energies of the metals with a U, and of O₂, F₂ and Cl₂, each have a shift that is fitted to measured formation enthalpies.", "The density takes Cm's mass number as 247.", "A label such as Cm1 counts that element's sites, in the structure's order.", "Our list of phases has no other structure of this formula, so none was compared.", "Nearly all the compounds of Cm from which the hull is built are copies of like elements' compounds, so a missing competing phase is likelier than usual.", "Curium has no stable isotope, so this crystal is radioactive.", "In our tests on oxides, the gap in r²SCAN with a U missed measured ones by 0.5 eV on average, and was about as often too wide as too narrow.", "r²SCAN+U can choose the wrong magnetic order, or give one to a crystal that really has none."], "caution": "Some of these results are doubtful; see the notes after them.", "structure": {"cell": {"a": 7.341, "b": 7.38, "c": 10.346}, "sites": [["Cr", "4c", 0.25, 0.25, 0.25], ["Cm", "4a", 0, 0, 0], ["Cm", "4d", 0.25, 0.25, 0.75], ["Sb", "4b", 0, 0, 0.5], ["O", "4e", 0, 0.25, 0.166], ["O", "4e", 0, 0.25, 0.5765], ["O", "4e", 0, 0.25, 0.8728], ["O", "16j", 0.1993, 0.0427, 0.3746]], "relaxed_in": "r²SCAN+U (U = 1 eV on Cr)", "before_relaxation": {"source": "a guess, made by putting other elements into another crystal's structure, with its cell estimated from like compounds, by learned potentials and a fit to DFT's volumes", "space_group": "Imma", "cell": {"a": 7.316, "b": 7.382, "c": 10.343}, "sites": [["Cr", "4c", 0.25, 0.25, 0.25], ["Cm", "4a", 0, 0, 0], ["Cm", "4d", 0.25, 0.25, 0.75], ["Sb", "4b", 0, 0, 0.5], ["O", "4e", 0, 0.25, 0.165], ["O", "4e", 0, 0.25, 0.5773], ["O", "4e", 0, 0.25, 0.8732], ["O", "16j", 0.2, 0.0412, 0.3748]]}}, "values": {"formation_energy_eV_per_atom": -2.798, "energy_above_hull_meV_per_atom": 2, "band_gap_eV": 1.84, "gap_is_direct": false, "least_direct_gap_eV": 2.35, "density_g_per_cm3": 9.24, "volume_Å3_per_atom": 12.74, "magnetic_order": "ferrimagnetic", "kind_of_order_is_decided_in_this_method": true, "net_moment_μB_per_formula_unit": 3.0, "formation_energy_with_spin_orbit_eV_per_atom": -2.781, "band_gap_with_spin_orbit_eV": 1.8, "dimensions_of_bonding": 3, "is_polar": false, "nearest_neighbours_Å": {"Sb–O": 1.98, "Cr–O": 2.03, "Cm–O": 2.23}, "neighbours": {"Cr": "6 O (2 at 2.03 and 4 at 2.04 Å) [CrO₆ octahedron, angles 83 to 97°]", "Cm1": "8 O (2 at 2.27, 2 at 2.52 and 4 at 2.58 Å)", "Cm2": "8 O (2 at 2.23, 4 at 2.54 and 2 at 2.57 Å, the nearest two 180° apart)", "Sb": "6 O (4 at 1.98 and 2 at 2.01 Å) [SbO₆ octahedron, angles 84 to 96°]", "O1": "2 Cr at 2.03 Å (129° apart) and 2 Cm at 2.52 Å", "O2": "2 Sb at 2.01 Å (134° apart) and 2 Cm at 2.57 Å", "O3": "4 Cm (2 at 2.23 and 2 at 2.27 Å)", "O4": "1 Sb at 1.98 Å, 1 Cr at 2.04 Å (Sb–O–Cr 132°) and 2 Cm at 2.54 and 2.58 Å"}, "shortest_distances_of_other_pairs_Å": {"Cr–Cm": 3.67, "Cr–Sb": 3.67, "Cm–Cm": 3.67, "Cm–Sb": 3.67, "Cr–Cr": 3.67, "Sb–Sb": 3.69}, "lowest_mixture_of_other_formulas": [{"formula": "CmSbO4", "space_group": "P2_1/c", "share_of_atoms": 0.545, "formation_energy_eV_per_atom": -2.579, "structure_is_by_analogy": true}, {"formula": "CrCmO3", "space_group": "Pnma", "share_of_atoms": 0.455, "formation_energy_eV_per_atom": -3.066, "structure_is_by_analogy": true}], "energy_above_that_mixture_meV_per_atom": 2}, "notes_on_the_results": {"notes": ["Through its 6 O, Cr shares edges with 6 Cm, and corners with 2 Cr (Cr–O–Cr 129°) and 4 Sb. Through its 8 O, Cm1 shares edges with 4 Cr, 6 Cm and 2 Sb. Through its 8 O, Cm2 shares edges with 2 Cr, 6 Cm and 4 Sb. Through its 6 O, Sb shares edges with 6 Cm, and corners with 4 Cr and 2 Sb (Sb–O–Sb 134°).", "The formation energy is relative to Cr's fitted energy, antiferromagnetic distorted double hcp Cm, rhombohedral Sb and O₂'s fitted energy.", "The relaxed crystal is itself among the listed phases, one built by analogy with a form of Gd₂CrSbO₇.", "In rougher runs, whose k-points may differ, another magnetic order lies only 2.6 meV per Cr or Cm atom above the one that is given, and has a gap in r²SCAN+U that is about 0.4 eV wider.", "Occupations of the d shells' natural orbitals, out of 1 for each spin, with U = 1 eV on Cr: Cr, majority 0.98 × 3, 0.32, 0.27 and minority 0.24, 0.21, 0.09, 0.08, 0.06.", "The band gap is indirect, from the zone-boundary point k = (0, 0, 1) to Γ. Both edges of the gap belong to the majority spin. The least direct gap within one spin lies at the zone-boundary point k = (0, 0.5, 0.5). Here k is in the reciprocal axes of the conventional cell."]}, "run_times": {"relaxation_and_ground_state": ["r²SCAN+U single point, 15 runs (22 atoms, spin-polarised): from 42 s (3×3×3 k-mesh, light settings) to 2.0 min (4×4×4 k-mesh, light settings) on 4 vCPUs (Intel Xeon), summing to 15 min.", "r²SCAN+U single point, 21 runs (spin-polarised): from 15 s (22 atoms, 3×3×3 k-mesh, light settings) to 2.7 min (44 atoms, 72 k-points) on 16 vCPUs, summing to 24 min.", "r²SCAN+U relaxation, 2 runs (22 atoms, spin-polarised): 60 s (144 k-points, 4 steps) and 2.0 min (45 k-points, 6 steps) on 16 vCPUs.", "r²SCAN+U single point with band energies, 3 runs (22 atoms, spin-polarised): from 31 s (3×3×3 k-mesh, bands at 17 k-points) to 2.6 min (144 k-points, bands at 37 k-points) on 16 vCPUs (Intel Xeon), summing to 5.5 min.", "r²SCAN+U+SOC single point with band energies (22 atoms, 3×3×3 k-mesh, bands at 17 k-points): 4.2 min on 16 vCPUs (Intel Xeon).", "Together these used 11 vCPU-hours."]}}